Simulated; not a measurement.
{"series": "on several surfaces: first HNMe₂ dissociates at a bond to H; and in this step the two parts join again and leave", "what_changes": "the surface", "about": "These values are gathered from the members' own records, and the series may have further members that aren't given here. A pair of members is compared in the methods that have both. The methods disagree on it if two put it in opposite orders, each by more than any stated margin, and it's otherwise too close to tell if one is within that margin. Signs are counted likewise. A percentage is null where the mean size is within the margin. Agreement between methods doesn't show that they're right.", "quantities": [{"quantity": "the barrier from the lowest earlier minimum on the surface to the saddle, in eV", "methods_and_checks": [{"for": ["bare Co(0001)", "bare Rh(111)"], "about": "Plane-wave PAW DFT on slabs in the DFT code, with no zero-point terms. A learned potential proposed the structures, r²SCAN+rVV10 converged them, and any other method is a single point on those. Too few measurements were found to check this sort of step. Against the barrier to H₂'s desorption from Cu(111), derived from experiments, r²SCAN+rVV10 was 0.10 eV too high (11% of its size). On the same structures the error was 0.01 eV (1%) in rev-vdW-DF2, 0.01 eV (1%) in RPBE. The methods' agreement is therefore also counted without them."}, {"for": ["bare Cu(111)", "bare Ir(111)", "bare Mo(110)", "bare Pt(111)", "bare Ru(0001)", "bare Ta(110)", "bare W(110)"], "about": "Plane-wave PAW DFT on slabs in the DFT code, with no zero-point terms. A learned potential proposed the structures, r²SCAN+rVV10 converged them, and any other method is a single point on those. Too few measurements were found to check this sort of step. Against the barrier to H₂'s desorption from Cu(111), derived from experiments, r²SCAN+rVV10 was 0.10 eV too high (11% of its size). On the same structures the error was 0.01 eV (1%) in rev-vdW-DF2, 0.01 eV (1%) in RPBE. RPBE has no dispersion term, so can put a state that dispersion binds, as it does a large adsorbed molecule, far too high. The methods' agreement is therefore also counted without it."}], "members": [{"member": "bare Co(0001)", "r²SCAN+rVV10": 1.24, "rev-vdW-DF2": 1.1, "RPBE": 1.08}, {"member": "bare Cu(111)", "r²SCAN+rVV10": 1.05, "rev-vdW-DF2": 0.86, "RPBE": 0.76}, {"member": "bare Ir(111)", "note": "Its own record lists a doubt.", "r²SCAN+rVV10": 0.75, "rev-vdW-DF2": 0.59, "RPBE": 0.46}, {"member": "bare Mo(110)", "r²SCAN+rVV10": 1.71, "rev-vdW-DF2": 1.61, "RPBE": 1.56}, {"member": "bare Pt(111)", "note": "Its own record lists a doubt.", "r²SCAN+rVV10": 0.62, "rev-vdW-DF2": 0.49, "RPBE": 0.33}, {"member": "bare Rh(111)", "note": "Its own record lists a doubt.", "r²SCAN+rVV10": 1.25, "rev-vdW-DF2": 1.1, "RPBE": 0.93}, {"member": "bare Ru(0001)", "r²SCAN+rVV10": 1.5, "rev-vdW-DF2": 1.35, "RPBE": 1.17}, {"member": "bare Ta(110)", "r²SCAN+rVV10": 1.99, "rev-vdW-DF2": 1.76, "RPBE": 1.5}, {"member": "bare W(110)", "r²SCAN+rVV10": 1.74, "rev-vdW-DF2": 1.57, "RPBE": 1.39}], "agreement": {"margin": 0.03, "rev-vdW-DF2 against r²SCAN+rVV10": {"on_each_member's_sign": {"agree": 9, "disagree": 0}, "on_each_pair's_order": {"agree": 34, "disagree": 0, "too_close_to_tell": 2}, "mean_difference": -0.158, "mean_absolute_difference_as_percent_of_the_mean_size": 12.0, "mean_absolute_difference_in_changes_between_members_as_percent_of_their_mean_size": 7.7}, "RPBE against r²SCAN+rVV10": {"on_each_member's_sign": {"agree": 9, "disagree": 0}, "on_each_pair's_order": {"agree": 33, "disagree": 1, "too_close_to_tell": 2}, "mean_difference": -0.297, "mean_absolute_difference_as_percent_of_the_mean_size": 22.5, "mean_absolute_difference_in_changes_between_members_as_percent_of_their_mean_size": 20.3}}}, {"quantity": "the largest rise on the whole way from the reactants to the products, any desorption included, in eV", "methods_and_checks": [{"for": ["bare Co(0001)", "bare Rh(111)"], "about": "Plane-wave PAW DFT on slabs in the DFT code, with no zero-point terms. A learned potential proposed the structures, r²SCAN+rVV10 converged them, and any other method is a single point on those. Too few measurements were found to check this sort of step. Against the barrier to H₂'s desorption from Cu(111), derived from experiments, r²SCAN+rVV10 was 0.10 eV too high (11% of its size). On the same structures the error was 0.01 eV (1%) in rev-vdW-DF2, 0.01 eV (1%) in RPBE. The methods' agreement is therefore also counted without them."}, {"for": ["bare Cu(111)", "bare Ir(111)", "bare Mo(110)", "bare Pt(111)", "bare Ru(0001)", "bare Ta(110)", "bare W(110)"], "about": "Plane-wave PAW DFT on slabs in the DFT code, with no zero-point terms. A learned potential proposed the structures, r²SCAN+rVV10 converged them, and any other method is a single point on those. Too few measurements were found to check this sort of step. Against the barrier to H₂'s desorption from Cu(111), derived from experiments, r²SCAN+rVV10 was 0.10 eV too high (11% of its size). On the same structures the error was 0.01 eV (1%) in rev-vdW-DF2, 0.01 eV (1%) in RPBE. RPBE has no dispersion term, so can put a state that dispersion binds, as it does a large adsorbed molecule, far too high. The methods' agreement is therefore also counted without it."}], "members": [{"member": "bare Co(0001)", "r²SCAN+rVV10": 1.31, "rev-vdW-DF2": 1.1, "RPBE": 1.08}, {"member": "bare Cu(111)", "r²SCAN+rVV10": 1.05, "rev-vdW-DF2": 0.86, "RPBE": 0.76}, {"member": "bare Ir(111)", "note": "Its own record lists a doubt.", "r²SCAN+rVV10": 1.71, "rev-vdW-DF2": 1.46, "RPBE": 0.46}, {"member": "bare Mo(110)", "r²SCAN+rVV10": 2.31, "rev-vdW-DF2": 2.1, "RPBE": 1.56}, {"member": "bare Pt(111)", "note": "Its own record lists a doubt.", "r²SCAN+rVV10": 1.7, "rev-vdW-DF2": 1.44, "RPBE": 0.43}, {"member": "bare Rh(111)", "note": "Its own record lists a doubt.", "r²SCAN+rVV10": 1.59, "rev-vdW-DF2": 1.39, "RPBE": 0.93}, {"member": "bare Ru(0001)", "r²SCAN+rVV10": 1.89, "rev-vdW-DF2": 1.62, "RPBE": 1.17}, {"member": "bare Ta(110)", "r²SCAN+rVV10": 2.71, "rev-vdW-DF2": 2.3, "RPBE": 1.5}, {"member": "bare W(110)", "r²SCAN+rVV10": 2.45, "rev-vdW-DF2": 2.15, "RPBE": 1.39}], "agreement": {"margin": 0.03, "rev-vdW-DF2 against r²SCAN+rVV10": {"on_each_member's_sign": {"agree": 9, "disagree": 0}, "on_each_pair's_order": {"agree": 35, "disagree": 0, "too_close_to_tell": 1}, "mean_difference": -0.256, "mean_absolute_difference_as_percent_of_the_mean_size": 13.8, "mean_absolute_difference_in_changes_between_members_as_percent_of_their_mean_size": 11.5}, "RPBE against r²SCAN+rVV10": {"on_each_member's_sign": {"agree": 9, "disagree": 0}, "on_each_pair's_order": {"agree": 26, "disagree": 9, "too_close_to_tell": 1}, "mean_difference": -0.827, "mean_absolute_difference_as_percent_of_the_mean_size": 44.5, "mean_absolute_difference_in_changes_between_members_as_percent_of_their_mean_size": 72.5}}}, {"quantity": "the reaction energy, in eV", "methods_and_checks": [{"for": ["bare Co(0001)", "bare Rh(111)"], "about": "Plane-wave PAW DFT on slabs in the DFT code, with no zero-point terms. A learned potential proposed the structures, r²SCAN+rVV10 converged them, and any other method is a single point on those. Too few measurements were found to check this sort of step. Against the barrier to H₂'s desorption from Cu(111), derived from experiments, r²SCAN+rVV10 was 0.10 eV too high (11% of its size). On the same structures the error was 0.01 eV (1%) in rev-vdW-DF2, 0.01 eV (1%) in RPBE. The methods' agreement is therefore also counted without them."}, {"for": ["bare Cu(111)", "bare Ir(111)", "bare Mo(110)", "bare Pt(111)", "bare Ru(0001)", "bare Ta(110)", "bare W(110)"], "about": "Plane-wave PAW DFT on slabs in the DFT code, with no zero-point terms. A learned potential proposed the structures, r²SCAN+rVV10 converged them, and any other method is a single point on those. Too few measurements were found to check this sort of step. Against the barrier to H₂'s desorption from Cu(111), derived from experiments, r²SCAN+rVV10 was 0.10 eV too high (11% of its size). On the same structures the error was 0.01 eV (1%) in rev-vdW-DF2, 0.01 eV (1%) in RPBE. RPBE has no dispersion term, so can put a state that dispersion binds, as it does a large adsorbed molecule, far too high. The methods' agreement is therefore also counted without it."}], "members": [{"member": "bare Co(0001)", "r²SCAN+rVV10": 1.31, "rev-vdW-DF2": 1.03, "RPBE": -0.13}, {"member": "bare Cu(111)", "r²SCAN+rVV10": 0.44, "rev-vdW-DF2": 0.08, "RPBE": -1.0}, {"member": "bare Ir(111)", "note": "Its own record lists a doubt.", "r²SCAN+rVV10": 1.25, "rev-vdW-DF2": 0.94, "RPBE": -0.29}, {"member": "bare Mo(110)", "r²SCAN+rVV10": 2.31, "rev-vdW-DF2": 2.1, "RPBE": 0.98}, {"member": "bare Pt(111)", "note": "Its own record lists a doubt.", "r²SCAN+rVV10": 1.05, "rev-vdW-DF2": 0.73, "RPBE": -0.49}, {"member": "bare Rh(111)", "note": "Its own record lists a doubt.", "r²SCAN+rVV10": 1.54, "rev-vdW-DF2": 1.27, "RPBE": 0.01}, {"member": "bare Ru(0001)", "r²SCAN+rVV10": 1.89, "rev-vdW-DF2": 1.62, "RPBE": 0.36}, {"member": "bare Ta(110)", "r²SCAN+rVV10": 2.71, "rev-vdW-DF2": 2.3, "RPBE": 1.28}, {"member": "bare W(110)", "r²SCAN+rVV10": 2.45, "rev-vdW-DF2": 2.15, "RPBE": 1.04}], "agreement": {"margin": 0.03, "rev-vdW-DF2 against r²SCAN+rVV10": {"on_each_member's_sign": {"agree": 9, "disagree": 0}, "on_each_pair's_order": {"agree": 36, "disagree": 0}, "mean_difference": -0.303, "mean_absolute_difference_as_percent_of_the_mean_size": 18.3, "mean_absolute_difference_in_changes_between_members_as_percent_of_their_mean_size": 7.5}, "RPBE against r²SCAN+rVV10": {"on_each_member's_sign": {"agree": 4, "disagree": 4, "too_close_to_tell": 1}, "on_each_pair's_order": {"agree": 36, "disagree": 0}, "mean_difference": -1.47, "mean_absolute_difference_as_percent_of_the_mean_size": 88.2, "mean_absolute_difference_in_changes_between_members_as_percent_of_their_mean_size": 9.5}}}]}